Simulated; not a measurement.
{"formula": "Ca4NiO6", "space_group": "R-3c", "property": "point defect", "of": {"defect": "interstitial H"}, "method": {"name": "DD-RSH-CAM supercell at one k-point, with the atoms held where r²SCAN left them after a search in PBEsol, and corrected for its size", "program": "VASP 6.6.1, with our DFT code for the band gap and the permittivities, and pydefect 0.10.1 for the correction"}, "notes": ["Charges from +1 to −1 were calculated, in a supercell of 88 atoms whose images lie 11.1 Å apart. There, at one mean-value k-point, away from Γ, VASP relaxed eleven defect structures with PBEsol, and then, with r²SCAN, the best at each charge that the defect held. A relaxation stops, often at its first step in the second functional, once it is predicted to gain under 4 meV more in the first or 8 meV in the second, and that gain is counted. One that runs out of steps may have up to 50 meV left. The size correction (after Kumagai and Oba) uses a static permittivity of 15.2 to 16.2 by axis.", "VASP then ran DD-RSH-CAM on three of the defect's structures and on the perfect cell, with the atoms held. Those are the states that were stable in r²SCAN or might become so, and the hybrid hasn't tested any other charge. The valence-band top is the perfect cell's highest level, moved by r²SCAN's step from its k-point to the true top, and the gap of 4.3 eV is DD-RSH-CAM's by our DFT code. DD-RSH-CAM's share of exact exchange falls from 100% at short range to 20% at long range, which is the inverse of the crystal's electronic permittivity, and is half way between at 0.3 Å. Where a band edge is made of d levels whose shell isn't full, DD-RSH-CAM's gap can be far too wide: by 1 to 3 eV in the monoxides from MnO to NiO (Liu et al., 2020, J. Phys.: Condens. Matter 32, 015502). In our tests it is 0.7 eV too wide in TiO₂, whose shell is empty, and in LiCoO₂, whose cobalt has no moment, it is 6.5 eV where HSE06 gives 4.2.", "The remaining notes are on the crystal's structure and ground state.", "The gap in r²SCAN is typically 20 to 30% too narrow, by our tests."], "caution": "Some of these results are doubtful; see the notes after them.", "values": {"host_band_gap_eV": 4.25, "stable_charges": null, "transition_levels": null}, "structure": {"cell": {"a": 9.093, "c": 11.075}, "sites": [["Ca", "6a", 0, 0, 0.25], ["Ca", "18e", 0.3714, 0, 0.25], ["Ni", "6b", 0, 0, 0], ["O", "36f", 0.0296, 0.1846, 0.4006]], "relaxed_in": "r²SCAN", "starting_structure": "a guess, made by putting other elements into another crystal's structure, and relaxing or resizing it with learned potentials"}, "ground_state": {"method": "r²SCAN", "program": "our DFT code", "energy_above_hull_meV_per_atom": 0, "magnetic_order": "none"}, "notes_on_the_results": {"notes": ["The defect seems to be neutral at every Fermi level, with no level found in the gap. No positive state was found to be stable in the gap. No negative state was found to be stable in the gap.", "Counting from the valence-band top, the study from r²SCAN's energies, in HSE06's gap of 3.0 eV, has (+1/0) at 1.76 eV. That puts (+1/0) 1.28 eV below HSE06's conduction-band bottom.", "At a charge of 0, with one unpaired electron and 51% of the atoms' spin on eight Ni, it has 1 O at 1.04 Å.", "At a charge of 0, DD-RSH-CAM leaves a force of 1.3 eV/Å, net of any in the perfect cell, on an atom, so that state might gain up to some tenths of an eV by relaxing.", "At a charge of 0 the host's own atoms have taken moments in the hybrid, which the runs without spin lack. That can make it far too stable, so these levels and energies can't be trusted.", "In our runs such a defect very seldom keeps an odd electron at every Fermi level, so another stable charge and its level may well have been missed. Only its likeliest places were calculated, so a lower one may have been missed. Only the nearest neighbours are listed, so longer bonds may be left out. The host's Ni may turn high-spin beside a defect, which wasn't sought, so lower states may have been missed."], "on_the_method": {"known_error": "This sort of defect wasn't checked systematically, but donors' levels deeper than 0.1 eV were 0.4 eV from measured ones on average, and anion vacancies' 0.2 eV."}}, "run_times": {"this_property": ["Our DFT code, r²SCAN DFPT permittivity and Born charges with their ground state (22 atoms, 54 k-points, further k-points of its own for the field's response): 20 s on 16 vCPUs (AMD EPYC).", "Our DFT code, RPA@r²SCAN dielectric matrix at one q-point with its ground state (22 atoms, 4 k-points, 1,103 empty bands, 150 eV screening cutoff): 35 s on 16 vCPUs (Intel Xeon).", "Our DFT code, DD-RSH-CAM single point (22 atoms, 32 k-points): 47 s on 16 vCPUs (AMD EPYC).", "Our DFT code, r²SCAN single point (22 atoms, 32 k-points): 10 s on 4 vCPUs (Intel Xeon).", "Our DFT code, HSE06 single point (22 atoms, 32 k-points): 48 s on 16 vCPUs (Intel Xeon).", "Our DFT code, r²SCAN single point with band energies (22 atoms, 108 k-points, bands at 4 k-points): 24 s on 4 vCPUs (Intel Xeon).", "Our DFT code, r²SCAN DFPT Γ-point phonons, permittivity and Born charges with their ground state (22 atoms, 54 k-points, further k-points of its own for the field's response): 97 s on 16 vCPUs (Intel Xeon).", "pydefect, finite-size charge corrections, 13 runs: 2 to 3 s each on 4 vCPUs, summing to 30 s.", "Its runs, timed or not, include those on the perfect crystal, and the semilocal search for the defect's structures."]}}